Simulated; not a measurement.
{"formula": "LiScVF6", "space_group": "P4_2nm", "property": "refractive index and optical absorption", "method": {"name": "r²SCAN+U by independent particles, moved to HSE06's gap, without excitons, local fields, phonons or spin–orbit coupling", "program": "dft", "known_error": "We have no test on magnets, and in our tests on 54 other crystals with direct gaps over 1.2 eV, it missed the refractive index measured below the gap by 3% on average."}, "notes": ["In a magnet one shift for all transitions is crude, and those within an ion's own shell, which colour many such crystals, are missing.", "The onsets share the error of HSE06's gap. In our tests on 44 magnetic insulators of 3d metals, HSE06 missed the measured gap, mostly an edge of absorption, by 0.7 eV on average, and was usually too wide.", "The remaining notes are on the crystal's structure and ground state.", "In our tests on five chlorides and bromides, the gap in r²SCAN with a U was up to 1.5 eV too narrow. We have tested no fluoride, whose gap may be several eV too narrow.", "r²SCAN+U can choose the wrong magnetic order, or give one to a crystal that really has none."], "caution": "The crystal's structure or ground state is in some doubt; see the notes after the results.", "values": {"refractive_index_at_long_wavelengths": 1.52, "electronic_permittivity": 2.31, "refractive_index_at_589_nm": 1.54, "refractive_index_at_589_nm_by_polarisation": {"across c": 1.52, "along c": 1.56}, "birefringence_at_long_wavelengths": 0.033, "birefringence_at_589_nm": 0.036, "abbe_number": 38, "onset_of_direct_absorption_at_1_per_μm_eV": 3.92, "onset_above_band_gap_eV": 0.21, "onset_of_direct_absorption_at_10_per_μm_eV": 3.97, "direct_absorption_at_589_nm_per_μm": 0, "efficiency_of_an_ideal_solar_cell_0.5_μm_thick_by_direct_absorption_percent": 0.1}, "structure": {"cell": {"a": 4.771, "c": 9.406}, "sites": [["Li", "2a", 0, 0, 0], ["Sc", "2a", 0, 0, 0.3343], ["V", "2a", 0, 0, 0.6684], ["F", "4c", 0.1934, 0.1934, 0.1706], ["F", "4c", 0.1985, 0.1985, 0.4963], ["F", "4c", 0.2001, 0.2001, 0.8364]], "relaxed_in": "r²SCAN+U (U = 1 eV on V)", "starting_structure": "a calculated one from the Alexandria database"}, "ground_state": {"method": "r²SCAN+U", "program": "dft", "energy_above_hull_meV_per_atom": 10, "magnetic_order": "ferromagnetic", "kind_of_order_is_decided_in_this_method": false}, "notes_on_the_results": {"notes": ["Every transition is moved up by 1.33 eV, which makes the least direct gap 3.71 eV, as in HSE06. That is also its band gap.", "The transition across r²SCAN+U's least direct gap, at Γ, is forbidden or nearly so: its Kane energy 2|p|²/m is under 0.01 eV. No transition at that point up to 3.0 eV higher has a mean Kane energy of 1 eV.", "The polarisations' onsets lie close together: their spread, from where one reaches 1 per μm to where all do, is 0.02 eV.", "Up to 11 eV, the mean ε₂, smoothed by 0.1 eV, has peaks of 1.4 at 4.0 eV, 0.18 at 6.2 eV and 2.4 at 9.5 eV.", "The remaining notes are on the crystal's structure and ground state.", "The crystal lies 10 meV per atom above another structure of this formula, one built by analogy with a form of LiMnVF₆, in space group P321.", "The magnetic order is undecided, since the lowest states are too close to rank with confidence.", "The gap depends on the order: in r²SCAN+U and on the same k-points, another state, with opposed spins and no net moment, has a gap that is 0.06 eV wider."]}, "run_times": {"this_property": ["HSE06 single point with band energies (18 atoms, 75 k-points, bands at 5 k-points, spin-polarised): 30 s on 16 vCPUs (AMD EPYC).", "r²SCAN+U single point with independent-particle optics (18 atoms, 192 k-points, 48-point k-mesh for the optics, 141 bands, k·p interpolation between the k-points, spin-polarised): 1.9 min on 4 vCPUs (Intel Xeon).", "r²SCAN+U single point with independent-particle optics (18 atoms, 192 k-points, 1 k-point for the optics, 45 empty bands, spin-polarised): 15 s on 16 vCPUs (AMD EPYC).", "Together these used 20 vCPU-minutes."]}}